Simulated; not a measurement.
{"formula": "InAlAs2", "space_group": "R3m", "property": "refractive index and optical absorption", "method": {"name": "r²SCAN+rVV10 by independent particles, moved to HSE06's gap, without excitons, local fields, phonons or spin–orbit coupling", "program": "dft", "known_error": "In our tests on 54 crystals with direct gaps over 1.2 eV, it missed the refractive index measured below the gap by 3% on average, while Abbe numbers were about a quarter too high, and absorption near the edge was often only half the measured."}, "notes": ["The onsets share the error of HSE06's gap. In our tests on 150 semiconductors to which it gave 1 to 4 eV, HSE06 missed the measured gap by 0.3 eV on average, and was up to about 1 eV too narrow in ionic ones."], "caution": "Some of these results are doubtful; see the notes after them.", "structure": {"cell": {"a": 4.149, "c": 20.368}, "sites": [["In", "3a", 0, 0, 0], ["Al", "3a", 0, 0, 0.4989], ["As", "3a", 0, 0, 0.1293], ["As", "3a", 0, 0, 0.6186]], "relaxed_in": "r²SCAN+rVV10", "starting_structure": "a guess, made by putting other elements into another crystal's structure, and relaxing or resizing it with learned potentials"}, "values": {"refractive_index_at_long_wavelengths": 3.07, "electronic_permittivity": 9.45, "refractive_index_at_589_nm": 3.49, "refractive_index_at_589_nm_by_polarisation": {"across c": 3.45, "along c": 3.56}, "birefringence_at_long_wavelengths": 0.034, "birefringence_at_589_nm": 0.11, "abbe_number": null, "onset_of_direct_absorption_at_1_per_μm_eV": 1.49, "onset_above_band_gap_eV": 0.1, "onset_of_direct_absorption_at_10_per_μm_eV": 2.72, "direct_absorption_at_589_nm_per_μm": 3.9, "efficiency_of_an_ideal_solar_cell_0.5_μm_thick_by_direct_absorption_percent": 29.0}, "ground_state": {"method": "r²SCAN+rVV10", "program": "dft", "energy_above_hull_meV_per_atom": 25, "magnetic_order": "none"}, "notes_on_the_results": {"notes": ["Every transition is moved up by 0.29 eV, which makes the least direct gap 1.39 eV, as in HSE06. That is also its band gap.", "The transition across r²SCAN+rVV10's least direct gap, at Γ, is allowed: its Kane energy 2|p|²/m is 9.13 eV, as a mean over polarisations (14 across c and 0.00 along c). That is summed over the 2 transitions within about 0.03 eV of the lowest.", "Some polarisation reaches 1 per μm at 1.43 eV, and at 1.71 eV all of them do, a spread of 0.28 eV. By axis, it is first reached at 1.43 eV across c and 1.71 eV along c.", "Up to 8 eV, the mean ε₂, smoothed, has a peak of 27 at 4.7 eV.", "Light of 589 nm lies above the direct gap, so the index there is the real part of a complex one, which we haven't tested and which can change fast with the wavelength. The mean index rises by 0.3279 from 656 to 486 nm, for an Abbe number of 7.6, which doesn't count, since the crystal absorbs at or near those wavelengths.", "Sunlight (AM1.5G) offers 33.3 mA/cm² above the band gap of 1.39 eV, of which a film 500 nm thick on a mirror, with no reflection at its front, absorbs 28.9. With only the radiative loss of a perfect absorber with that gap, a film's efficiency would be 29.0%.", "Spin–orbit coupling, which is left out, narrows the least direct gap by 0.13 eV, and may move the onsets by as much.", "The remaining notes are on the crystal's structure and ground state.", "The crystal lies 25 meV per atom above another structure of this formula, one from Alexandria in space group I-42d.", "At its size, the gap in r²SCAN+rVV10 is typically 20 to 40% too narrow, by our tests, and can be under half the real one."]}, "run_times": {"this_property": ["HSE06 single point with band energies (4 atoms, 196 k-points, bands at 1 k-point): 18 s on 16 vCPUs (AMD EPYC).", "r²SCAN+rVV10 single point with independent-particle optics, 2 runs (4 atoms, 196 k-points): 14 s (1 k-point for the optics, 7 empty bands) and 71 s (20 empty bands) on 4 vCPUs (AMD EPYC).", "Together these used 10 vCPU-minutes."]}}